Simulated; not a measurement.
{"formula": "MoNi12Al3", "space_group": "P4/mmm", "property": "plasma frequency and Fermi velocity", "method": {"name": "r²SCAN", "program": "The DFT code and BoltzTraP2 26.3.1", "known_error": "In our tests on 28 metals, its plasma frequencies missed the measured ones by 13% in the median and were mostly too high, most of all in the magnets Fe and FeSn, at 1.7 and 2.6 times the measured."}, "notes": ["BoltzTraP2 interpolated the bands from 784 irreducible k-points. The sums over the Fermi surface are at 300 K, without spin–orbit coupling. The plasma frequency is Drude's, unscreened. All electrons are taken to have one mean free path λ, which isn't calculated. Correlations that make electrons heavier are left out.", "These are the figures of the magnetic order that is given, and can change much with that order."], "caution": "The crystal's structure or ground state is in some doubt; see the notes after the results.", "structure": {"cell": {"a": 3.547, "c": 14.119}, "sites": [["Mo", "1a", 0, 0, 0], ["Ni", "1c", 0.5, 0.5, 0], ["Ni", "1d", 0.5, 0.5, 0.5], ["Ni", "2h", 0.5, 0.5, 0.2511], ["Ni", "4i", 0, 0.5, 0.1259], ["Ni", "4i", 0, 0.5, 0.3768], ["Al", "1b", 0, 0, 0.5], ["Al", "2g", 0, 0, 0.256]], "relaxed_in": "r²SCAN", "starting_structure": "a calculated one from the Alexandria database"}, "values": {"plasma_frequency_eV": 2.11, "rms_fermi_velocity_1e5_m_per_s": 2.11, "resistivity_times_mean_free_path_1e-16_ohm_m2": 29.0, "lowest_plasma_frequency_eV": 1.38, "highest_plasma_frequency_eV": 2.39, "resistivity_times_mean_free_path_along_best_axis_1e-16_ohm_m2": 22.3, "resistivity_times_mean_free_path_along_worst_axis_1e-16_ohm_m2": 72.7, "spin_polarisation_of_current_percent": 13}, "ground_state": {"method": "r²SCAN", "program": "dft", "energy_above_hull_meV_per_atom": 0, "magnetic_order": "ferromagnetic", "kind_of_order_is_decided_in_this_method": false}, "notes_on_the_results": {"notes": ["The plasma frequency is 2.39 eV in the ab plane and 1.38 along c, with a root mean square of 2.11.", "The resistivity times λ is 22.3 × 10⁻¹⁶ Ω m² in the ab plane and 72.7 along c, with a harmonic mean of 29.0.", "The mean plasma frequency is 1.59 eV for the majority spin and 1.39 eV for the minority spin, which add in squares. In these sums the two spins have 0.11 and 0.32 states per eV and atom, with root-mean-square velocities of 3.13 and 1.62 × 10⁵ m/s. With one relaxation time, the current's spin polarisation is 13%, in favour of the majority spin.", "The remaining notes are on the crystal's structure and ground state.", "The magnetic order is undecided, since the lowest states are too close to rank with confidence. DFT often gives a metal weak moments that the real one lacks, so this one's may not be real."]}, "run_times": {"this_property": ["r²SCAN single point with band energies, 12 runs (16 atoms, 1,352 k-points, spin-polarised): from 42 s (bands at 56 k-points) to 85 s (bands at 160 k-points) on 16 vCPUs (AMD EPYC), summing to 13 min.", "BoltzTraP2, band interpolation and Boltzmann transport, 4 runs (16 atoms): from 7 s (30 bands, 56 irreducible k-points) to 15 s (31 bands, 784 irreducible k-points) on 4 vCPUs (AMD EPYC), summing to 39 s.", "Together these used 3.6 vCPU-hours."]}}